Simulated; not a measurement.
{"formula": "Ti2VMo6", "space_group": "C2/m", "property": "plasma frequency and Fermi velocity", "method": {"name": "r²SCAN", "program": "The DFT code and BoltzTraP2 26.3.1", "known_error": "In our tests on 28 metals, its plasma frequencies missed the measured ones by 13% in the median and were mostly too high, most of all in the magnets Fe and FeSn, at 1.7 and 2.6 times the measured."}, "notes": ["BoltzTraP2 interpolated the bands from 8938 irreducible k-points. The sums over the Fermi surface are at 300 K, without spin–orbit coupling. The plasma frequency is Drude's, unscreened. All electrons are taken to have one mean free path λ, which isn't calculated. Correlations that make electrons heavier are left out.", "These are the figures of the magnetic order that is given, and can change much with that order."], "caution": "The crystal's structure or ground state is in some doubt; see the notes after the results.", "values": {"plasma_frequency_eV": 4.71, "rms_fermi_velocity_1e5_m_per_s": 4.2, "resistivity_times_mean_free_path_1e-16_ohm_m2": 10.5, "lowest_plasma_frequency_eV": 4.27, "highest_plasma_frequency_eV": 5.01, "resistivity_times_mean_free_path_along_best_axis_1e-16_ohm_m2": 9.18, "resistivity_times_mean_free_path_along_worst_axis_1e-16_ohm_m2": 12.3, "spin_polarisation_of_current_percent": 9}, "structure": {"cell": {"a": 12.954, "b": 4.377, "c": 5.221, "beta": 110.77}, "sites": [["Ti", "4i", 0.1128, 0, 0.563], ["V", "2a", 0, 0, 0], ["Mo", "4i", 0.2228, 0, 0.1225], ["Mo", "4i", 0.3351, 0, 0.6737], ["Mo", "4i", 0.4473, 0, 0.2227]], "relaxed_in": "r²SCAN", "starting_structure": "a calculated one from the Alexandria database"}, "ground_state": {"method": "r²SCAN", "program": "dft", "energy_above_hull_meV_per_atom": 28, "magnetic_order": "ferromagnetic", "kind_of_order_is_decided_in_this_method": false}, "notes_on_the_results": {"notes": ["The plasma frequency is 5.01 eV at 10° from a, 4.82 at 10° from the normal to the ab plane and 4.27 along b, with a root mean square of 4.71.", "The resistivity times λ is 9.18 × 10⁻¹⁶ Ω m² at 5° from a, 10.3 at 5° from the normal to the ab plane and 12.3 along b, with a harmonic mean of 10.5.", "The mean plasma frequency is 3.48 eV for the majority spin and 3.17 eV for the minority spin, which add in squares. In these sums the two spins have 0.32 and 0.42 states per eV and atom, with root-mean-square velocities of 4.69 and 3.78 × 10⁵ m/s. With one relaxation time, the current's spin polarisation is 9%, in favour of the majority spin.", "The remaining notes are on the crystal's structure and ground state.", "The magnetic order is undecided, since the lowest states are too close to rank with confidence. DFT often gives a metal weak moments that the real one lacks, so this one's may not be real."]}, "run_times": {"this_property": ["r²SCAN single point with band energies, 26 runs (9 atoms, 720 k-points, spin-polarised): from 29 s (bands at 164 k-points) to 51 s (bands at 687 k-points) on 16 vCPUs, summing to 18 min.", "BoltzTraP2, band interpolation and Boltzmann transport, 4 runs (9 atoms, 14 bands): from 11 s (164 irreducible k-points) to 79 s (3,094 irreducible k-points) on 4 vCPUs (AMD EPYC), summing to 2.1 min.", "BoltzTraP2, band interpolation and Boltzmann transport (9 atoms, 16 bands, 8,938 irreducible k-points): 3.8 min on 32 vCPUs (AMD EPYC).", "Together these used 6.9 vCPU-hours."]}}